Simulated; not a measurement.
{"formula": "SiSe2", "space_group": "I4/mcm", "property": "spin–orbit splittings at the band edges", "method": {"name": "r²SCAN with spin–orbit coupling", "program": "dft", "known_error": "In our tests on 11 semiconductors with no atom heavier than tellurium, r²SCAN's split-off energies were typically 5% under the measured ones (in Carrier and Wei, arXiv:cond-mat/0403409), while its gaps are usually too narrow, and its spin splittings have had only one test against measurement (Sakano et al., arXiv:1205.3005)."}, "notes": ["The bands, and so the gap, were made self-consistent with spin–orbit coupling, with no atom moved.", "The crystal has an inversion, which with time reversal keeps every level twofold, so no band's spins are split.", "Coordinates of k are in the reciprocal axes of the conventional cell.", "The remaining notes are on the crystal's structure and ground state.", "The gap in r²SCAN+rVV10 is typically 20 to 30% too narrow, by our tests."], "caution": "The crystal's structure or ground state is in some doubt; see the notes after the results.", "values": {"r²SCAN_gap_without_the_coupling_eV": 1.94, "r²SCAN_gap_with_the_coupling_eV": 1.94, "valence_top_at": "zone-boundary point k = (1, 0, 0)", "conduction_bottom_at": "zone-boundary point k = (1, 0, 0)", "valence_spin_splitting_meV": 0, "valence_spin_splitting_coefficient_α_eV_Å": 0, "conduction_spin_splitting_meV": 0, "conduction_spin_splitting_coefficient_α_eV_Å": 0}, "measured": ["Measured on SiSe2 (phase not stated): band gap 2.4 eV."], "structure": {"cell": {"a": 7.822, "c": 5.91}, "sites": [["Si", "4b", 0, 0.5, 0.25], ["Se", "8h", 0.1573, 0.6573, 0]], "relaxed_in": "r²SCAN+rVV10", "starting_structure": "a calculated one from the Materials Project"}, "ground_state": {"method": "r²SCAN+rVV10", "program": "dft", "energy_above_hull_meV_per_atom": 30, "magnetic_order": "none"}, "notes_on_the_results": {"notes": ["Without the coupling, neither edge is a threefold level that lies clear of the other bands, so no split-off energy is given.", "The remaining notes are on the crystal's structure and ground state.", "The crystal lies 30 meV per atom above another structure of this formula, one built by analogy with a form of SiS₂, in space group P2_1/c, whose strongest bonds, judged by their lengths, form layers."]}, "run_times": {"this_property": ["r²SCAN single point, 2 runs (6 atoms): 5 s (45 k-points) and 7 s (256 k-points) on 4 vCPUs (AMD EPYC).", "r²SCAN single point with band energies, 3 runs (6 atoms, 45 k-points): from 5 s (bands at 25 k-points) to 10 s (bands at 60 k-points) on 4 vCPUs (AMD EPYC), summing to 22 s.", "r²SCAN+SOC single point with band energies (6 atoms, 45 k-points, with a search for the band edges over many further k-points): 9 s on 16 vCPUs (AMD EPYC).", "Together these used 4.7 vCPU-minutes."]}}